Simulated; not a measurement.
{"what": "The least recoil energy that knocks F off a surface, as in sputtering and in the ion step of plasma atomic layer etching", "surface": "bare Mo(110), then modified (added F: 4 in the cell, or 4.8 per nm²)", "kick": "It's given to the F atom, along the outward normal.", "series": "Other records change the material, its ending, the modifier, its coverage, the kicked atoms or the angle.", "method": "Born–Oppenheimer molecular dynamics in plane-wave PAW DFT, with r²SCAN in VASP, a cutoff of 400 eV and no dipole correction. It has a shifted 2×2 mesh, Gaussian smearing of 0.2 eV, whose free energy it follows, and the PAW files F and Mo.", "search": "The kicked atoms are given one common velocity, and the rest start still, at 0 K. Velocity Verlet moves them on VASP's forces, with no thermostat and a time step that keeps each move under about 0.1 Å. As bonds stretch, the electrons are solved again from spin-polarised starts, and a lower state is taken. A trial near the threshold then goes back to about where that state became the lower. The energy that it still gains is added to the outward motion of the kicked atoms and their ligands. A trial ends once the leading atom has turned back, or has come clear, with whatever it carries, by 2.5 Å more than the covalent radii's sum and at least 4 Å, or by 0.8 Å less once it's over the whole slab and pulled by under 0.2 eV/Å. One that does neither in 1.6 ps or 700 steps, or that nears the slab's next image, counts as not leaving. One that is clear counts as leaving if it has energy to spare. That is its kinetic energy along the normal, less the binding that remains and the numerical drift of the total energy, of which a hot molecule, or one with atoms that weren't kicked, is charged only its rise's share. The binding comes from the slab and the fragment calculated apart, each neutral and as it stands. Kicks are tried until one that takes it off and one that doesn't lie within 6%. That assumes that a stronger kick never does less, which can fail where the atom runs into others or can take them with it. Where that seemed likely, a weaker kick was tried too.", "limits": "This is one site and one direction, and counts only the first flight. What leaves is taken to be neutral, and the electrons stay in their lowest state that was found. Their total spin is free to change, which a real flight may be too quick for, and would then cost more. There are no vibrations, which would spread the threshold, and no spin–orbit coupling, which would lower it for a heavy open-shell atom. It isn't the ion energy at which sputtering begins, since an ion passes on only part of its energy, and that has to be turned outwards.", "check_against_measurements": "Three thresholds in r²SCAN were checked against electron-beam damage. A threshold's largest part is the energy to free an atom, which was checked by 24 elements' cohesive energies, without zero-point or spin–orbit terms. In r²SCAN those are a mean of 0.36 eV (6%) off, and the differences between elements 0.51 eV (25%), of which 94% have the right sign. The three thresholds meet the marks that were set beforehand, but those differences miss theirs, of 20%, so a comparison between elemental solids is rough. Its bonds to other elements weren't checked.", "slab": "Mo₆₀F₄, over 84 Å². The slab was cut from the bulk crystal, with 5 atomic layers. The lowest 2 are held at the bulk's places. The modified layer is the lowest, in r²SCAN+rVV10 in our DFT code, of those that learned potentials proposed after 6,667 trial structures. A plasma leaves a layer that is less ordered, and often thicker. Its lattice is r²SCAN+rVV10's, from our DFT code. Its free atoms were relaxed in r²SCAN in VASP, to a largest force of 0.04 eV/Å.", "threshold_in_r²SCAN": {"eV": 5.45, "between_eV": [5.32, 5.613], "found": "where the spare energy vanishes, by interpolation", "the_F_leaves_just_above_it_as": "F", "ratio_to_the_frozen_removal_energy": 1.03}, "doubts": ["Some of these results are doubtful; see the notes after them."], "the_kicked_atoms": {"about": "In r²SCAN, before the kick. Bonds are judged by distance, up to 1.25 times the covalent radii's sum, but none is counted between a compound's cations, and only one for an H on a non-metal. Bader's charges scatter by about 0.1 e between like atoms.", "kicked_mass_Da": 19.0, "depth_of_the_F_under_the_highest_atom_Å": 0.0, "bonds_to_the_rest_Å": {"F–Mo": [2.13, 2.31, 2.33]}, "Bader_charges_e": {"the_kicked_F": -0.72, "mean_of_the_atoms_that_hold_it": {"Mo": 0.22}}}, "frozen_removal_energy": {"about": "The energy to take the kicked atoms far away with every atom frozen, theirs and the slab's, as single points on the r²SCAN structure. The slab and the free atoms are each neutral, and each the lowest that a few starting spins led to. The other methods start from r²SCAN's electronic states, and only rVV10 has long-range dispersion. Nothing relaxes, so it's more than a desorption energy.", "eV": {"r²SCAN": 5.31, "r²SCAN+rVV10": 5.39, "PBEsol": 5.59, "RPBE": 4.83}, "the_methods": "agree that it costs energy", "spread_eV": 0.75, "spread_%_of_r²SCAN's": 14.2, "moments_in_r²SCAN_μB": {"free F": 1, "the slab that is left": 0.0}}, "trials_in_r²SCAN": [{"kick_eV": 5.32, "outcome": "F comes clear, but would fall back", "after_fs": 71, "steps_calculated": 37, "highest_rise_Å": 3.1, "kinetic_energy_along_the_normal_eV": 0.76, "binding_that_remains_eV": 0.92, "spare_eV": -0.13, "gained_by_changes_of_spin_state_eV": 0.03, "drift_of_the_total_energy_%_of_the_kick": -0.5}, {"kick_eV": 5.613, "outcome": "F leaves", "after_fs": 62, "steps_calculated": 36, "highest_rise_Å": 3.02, "kinetic_energy_along_the_normal_eV": 1.14, "binding_that_remains_eV": 0.93, "spare_eV": 0.17, "gained_by_changes_of_spin_state_eV": 0.03, "drift_of_the_total_energy_%_of_the_kick": 0.7}, {"kick_eV": 7.73, "outcome": "F leaves", "after_fs": 44, "steps_calculated": 36, "highest_rise_Å": 3.04, "kinetic_energy_along_the_normal_eV": 3.24, "binding_that_remains_eV": 0.93, "spare_eV": 2.33, "gained_by_changes_of_spin_state_eV": 0.03, "drift_of_the_total_energy_%_of_the_kick": -0.2}], "the_slowest_flight_that_left": {"about": "In r²SCAN, after the kick of 5.613 eV. The rise, the kinetic energy and the pull are along the normal, for the centre of mass of the kicked atoms with any ligands that hung on them, less any that have broken away. Their moment is that within the PAW spheres, which hold only part of it.", "columns": ["fs", "rise_Å", "kinetic_energy_eV", "the_cell's_potential_energy_eV", "pull_back_eV_per_Å", "moment_μB"], "rows": [[7.32, 0.54, 4.77, 0.84, 2.43, 0.0], [15.6, 1.07, 3.43, 2.14, 2.41, 0.0], [23.72, 1.51, 2.49, 3.06, 1.93, 0.0], [35.4, 2.04, 1.68, 3.84, 1.2, 0.0], [49.33, 2.57, 1.28, 4.24, 0.45, 0.39], [62.14, 3.02, 1.14, 4.4, 0.16, 0.45]], "hardest_pull_eV_per_Å": 2.67, "at_a_rise_of_Å": 0.8, "as_F_comes_clear": {"angle_from_the_normal_deg": 4, "kinetic_energy_of_its_sideways_motion_eV": 0.0, "kinetic_energy_of_the_slab_eV": 0.11, "largest_move_of_an_atom_of_the_slab_Å": 0.13}}, "least_energy_of_a_particle_that_could_give_the_kick": {"about": "By the kinematics of one elastic head-on collision, from the r²SCAN threshold. They hold only for one direct hit from behind the atom, as by an electron that has crossed a thin foil, and aren't thresholds for a plasma's ions.", "an_ion_eV": {"He": 9.47, "Ne": 5.45, "Ar": 6.23, "Kr": 9.04, "Xe": 12.3}, "an_electron_keV": 45.2}, "tests_of_the_method": {"The frozen removal energy in r²SCAN on a shifted 4×4 mesh": {"eV": 5.32, "difference_eV": 0.01, "difference_%": 0.2}}, "structure": {"about": "In Å, with atoms counted from 0.", "cell": [[10.428, 0.0, 0.0], [-3.792, 8.044, 0.0], [0.0, 0.0, 24.3]], "symbols": ["Mo", "Mo", "Mo", "Mo", "Mo", "Mo", "Mo", "Mo", "Mo", "Mo", "Mo", "Mo", "Mo", "Mo", "Mo", "Mo", "Mo", "Mo", "Mo", "Mo", "Mo", "Mo", "Mo", "Mo", "Mo", "Mo", "Mo", "Mo", "Mo", "Mo", "Mo", "Mo", "Mo", "Mo", "Mo", "Mo", "Mo", "Mo", "Mo", "Mo", "Mo", "Mo", "Mo", "Mo", "Mo", "Mo", "Mo", "Mo", "Mo", "Mo", "Mo", "Mo", "Mo", "Mo", "Mo", "Mo", "Mo", "Mo", "Mo", "Mo", "F", "F", "F", "F"], "positions": [[-0.474, 4.692, 2.0], [0.0, 7.373, 2.0], [1.422, 0.67, 2.0], [1.896, 3.352, 2.0], [2.37, 6.033, 2.0], [4.266, 2.011, 2.0], [4.74, 4.692, 2.0], [5.214, 7.373, 2.0], [6.636, 0.67, 2.0], [7.11, 3.352, 2.0], [-2.844, 6.033, 2.0], [-0.948, 2.011, 2.0], [0.948, 5.362, 4.223], [5.214, 0.0, 4.223], [2.844, 1.341, 4.223], [3.318, 4.022, 4.223], [3.792, 6.703, 4.223], [5.688, 2.681, 4.223], [6.162, 5.362, 4.223], [0.0, 0.0, 4.223], [8.058, 1.341, 4.223], [-1.896, 4.022, 4.223], [-1.422, 6.703, 4.223], [0.474, 2.681, 4.223], [2.368, 6.028, 6.446], [6.635, 0.682, 6.447], [4.261, 2.009, 6.444], [4.74, 4.705, 6.447], [5.21, 7.37, 6.443], [7.107, 3.346, 6.442], [-2.837, 6.031, 6.453], [1.423, 0.659, 6.447], [-0.947, 2.02, 6.444], [-0.476, 4.685, 6.448], [0.006, 7.371, 6.455], [1.893, 3.359, 6.444], [3.788, 6.724, 8.684], [8.057, 1.334, 8.683], [5.665, 2.697, 8.684], [6.17, 5.37, 8.666], [-0.02, 0.023, 8.672], [-1.894, 4.015, 8.708], [-1.402, 6.674, 8.708], [2.831, 1.365, 8.671], [0.479, 2.678, 8.659], [0.949, 5.357, 8.714], [5.211, 0.006, 8.67], [3.324, 4.019, 8.685], [5.25, 7.213, 10.854], [-0.905, 2.038, 10.846], [7.119, 3.4, 10.779], [-2.924, 6.143, 10.83], [1.45, 0.609, 10.777], [-0.376, 4.456, 10.924], [-0.021, 7.497, 10.823], [4.365, 1.89, 10.85], [1.859, 3.325, 10.856], [2.32, 6.049, 10.775], [6.622, 0.825, 10.838], [4.641, 4.796, 10.833], [3.662, 3.321, 12.287], [0.583, 6.073, 12.294], [4.585, 8.663, 12.284], [-2.202, 4.766, 12.294]], "held_atoms": [0, 1, 2, 3, 4, 5, 6, 7, 8, 9, 10, 11, 12, 13, 14, 15, 16, 17, 18, 19, 20, 21, 22, 23], "kicked_atoms": [61], "direction_of_the_kick": [0, 0, 1], "moves_of_over_0.2_Å_by_the_end_of_the_trial_at_5.613_eV": {"F 61": [-0.03, 0.11, 3.02]}}, "notes_on_the_results": {"doubts": ["At 5.32 eV much binding remained where the trajectory stopped, 0.92 eV (17% of the kick). That usually means that the fragment still shares charge with the slab, which r²SCAN exaggerates. Any further loss to the slab is neglected.", "At 5.613 eV much binding remained where the trajectory stopped, 0.93 eV (17% of the kick). That usually means that the fragment still shares charge with the slab, which r²SCAN exaggerates. Any further loss to the slab is neglected."]}, "run_times": ["r²SCAN relaxation in VASP (64 atoms): 1,079 s on 32 vCPUs (Intel Xeon).", "single point in VASP (r²SCAN), 7 runs (63 to 64 atoms): 236 to 820 s each on 32 vCPUs (AMD EPYC, Intel Xeon).", "single points of a free atom or molecule in VASP, in several spin states (r²SCAN) (1 atoms): 45 s on 16 vCPUs (AMD EPYC).", "a leg of a r²SCAN trajectory in VASP, 6 runs (64 atoms): 2,980 to 6,374 s each on 32 vCPUs (AMD EPYC, Intel Xeon).", "single points in VASP (r²SCAN, r²SCAN+rVV10, PBEsol, RPBE), 2 runs (63 to 64 atoms): 354 to 372 s each on 32 vCPUs (Intel Xeon).", "single points of a free atom or molecule in VASP, in several spin states (r²SCAN, r²SCAN+rVV10, PBEsol, RPBE) (1 atoms): 59 s on 16 vCPUs (AMD EPYC).", "r²SCAN single point in VASP, with Bader's charges by critic2 (64 atoms): 448 s on 32 vCPUs (AMD EPYC)."]}